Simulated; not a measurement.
{"formula": "Zr7Ru3", "space_group": "P6_3mc", "property": "optical response and colour of a metal", "method": {"name": "r²SCAN", "program": "dft", "known_error": "In our tests on 21 metals, its reflectance near 633 nm missed the measured one by 4 percentage points in the median, but by 19 to 28 in copper, TiN and AuAl₂, and in an earlier test by 38 in VN."}, "notes": ["The spectrum is that of independent particles, without local fields or spin–orbit coupling. The free electrons' damping isn't calculated, but taken as 0.1 eV. The transitions between bands are smeared by 0.1 eV, and their lifetimes, which would smooth peaks and dips, are left out.", "A reflectance is a flat surface's at normal incidence, and the colour is that of its mirror reflection in daylight. They and ε are means over polarisations. The film is free-standing and has that mean ε, and the sunlight is AM1.5G. The sphere is far smaller than the wavelength, and a value for a range is a mean over photon energy.", "The lowest plasmon is taken as the first energy at which ε₁ rises through zero with an ε₂ under 2, or under 5 if that zero is sharp. The strongest peak of energy loss can lie far higher. Over 8 eV ε₁ often grazes zero, so the plasmon can be many eV wide, and another zero could have counted. Its energy hasn't been tested against measurement."], "structure": {"cell": {"a": 9.11, "c": 5.742}, "sites": [["Zr", "2b", "1/3", "2/3", 0], ["Zr", "6c", 0.1283, 0.8717, 0.2062], ["Zr", "6c", 0.4634, 0.5366, 0.4921], ["Ru", "6c", 0.1887, 0.8113, 0.7456]], "relaxed_in": "r²SCAN", "starting_structure": "a calculated one from the Alexandria database"}, "values": {"unscreened_plasma_energy_of_free_electrons_eV": 1.97, "polarisation_of_plasmon_and_onset": "none, as they are those of the mean ε", "lowest_plasmon_eV": 16.75, "interband_onset_eV": null, "reflectance_percent": {"450 nm": 59, "550 nm": 61, "633 nm": 60, "650 nm": 60}, "permittivity_at_633_nm": {"ε1": 0.0, "ε2": 31}, "interband_ε2": {"0.5 eV": 111, "0.75 eV": 77, "1 eV": 49, "1.25 eV": 35, "1.5 eV": 34, "2 eV": 31, "3 eV": 19, "5 eV": 9.1}, "colour_CIELAB": {"L*": 82, "a*": -2, "b*": 1, "C*": 2}, "sunlight_absorbed_by_an_opaque_piece_percent": 37, "daylight_through_a_10_nm_film_percent": 15, "width_of_hyperbolic_range_eV": 0.0, "absorption_of_a_small_sphere_in_water_um2_per_um3": {"400 to 700 nm": 11, "700 to 1350 nm": 4.0}, "mean_interband_ε2_from_800_to_2500_nm": 57}, "ground_state": {"method": "r²SCAN", "program": "dft", "energy_above_hull_meV_per_atom": 93, "magnetic_order": "none"}, "notes_on_the_results": {"notes": ["The mean ε₁ first rises through zero at 1.33 eV, but with an ε₂ of 33 that is too damped to count as a plasmon. The lowest zero that is sharp, or has little loss, is the plasmon at 16.75 eV.", "The mean ε₂ of the transitions between bands is already over 1 at 0.3 eV, the lowest energy that is looked at, so no onset is given. A clear window, in which it stays under 1 just above the plasmon, is looked for only where the plasmon lies under 5 eV.", "At 633 nm, by axis, ε is −1.6 + 35i across c and 3.2 + 23i along c. Depending on the polarisation, it reflects 63% across c and 54% along c, a contrast of 9 points.", "The absorption of a small sphere of it in water has no strong, clear peak between 0.5 and 5 eV, but rises to 58 μm² per μm³ by 5 eV. The sphere's plasmon needs ε₁ near −3.5 and a small ε₂.", "From 1.90 eV to 2.77 eV, ε₁ is negative for one polarisation and positive for another, and that is the widest of several such stretches. But to count as hyperbolic it has to be larger in size than ε₂ in both, and no such range is 0.05 eV wide. Within that stretch it comes nearest at 2.21 eV, where ε is −5.2 + 31i across c and 4.1 + 24i along c."]}, "run_times": {"this_property": ["r²SCAN single point with independent-particle optics (20 atoms, 200 k-points, 354 bands, k·p interpolation between the k-points): 10 min on 4 vCPUs (Intel Xeon)."]}}